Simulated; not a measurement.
{"formula": "MgMnPt2", "space_group": "I4/mmm", "property": "Bader charges", "method": {"name": "r²SCAN, with Bader's analysis of the density", "program": "our DFT code", "known_error": "In our tests on over 100 crystals, our DFT code's and VASP's mean charges of an element differed by 0.01 e in the median, and by about 0.3 e at most, in perchlorates, where our DFT code's match a calculation with all the electrons."}, "notes": ["A Bader charge is not an oxidation state: in a salt it's usually smaller, and in an alloy it also counts how the atoms share the space.", "Our own script averages the atoms' charges, and gives any maximum of the density on a bond between two like atoms of a non-metal or metalloid to those atoms.", "Electrons between the atoms, as in an electride, count as an atom's unless the density has a maximum there.", "The values leave out spin–orbit coupling.", "The remaining notes are on the crystal's structure and ground state.", "r²SCAN can give a metal moments that are too large, or that the real one lacks, and can choose the wrong order."], "structure": {"cell": {"a": 4.125, "c": 7.119}, "sites": [["Mg", "2a", 0, 0, 0], ["Mn", "2b", 0, 0, 0.5], ["Pt", "4d", 0, 0.5, 0.25]], "relaxed_in": "r²SCAN", "starting_structure": "a calculated one from the Open Quantum Materials Database"}, "values": {"mean_charges_e": {"Mg": 1.63, "Mn": 0.93, "Pt": -1.28}, "mean_basin_volumes_Å3": {"Mg": 5.0, "Mn": 10.9, "Pt": 22.3}}, "ground_state": {"method": "r²SCAN", "program": "our DFT code", "energy_above_hull_meV_per_atom": 27, "magnetic_order": "antiferromagnetic"}, "run_times": {"this_property": ["Our DFT code, r²SCAN single point with Bader charges (8 atoms, 720 k-points, spin-polarised): 34 s on 4 vCPUs (AMD EPYC)."]}}